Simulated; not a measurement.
{"formula": "RbBePO4", "space_group": "Pna2_1", "property": "refractive index and optical absorption", "method": {"name": "r²SCAN by independent particles, moved to HSE06's gap, without excitons, local fields, phonons or spin–orbit coupling", "program": "dft", "known_error": "In our tests on 54 crystals with direct gaps over 1.2 eV, it missed the refractive index measured below the gap by 3% on average, while Abbe numbers were about a quarter too high, and absorption near the edge was often only half the measured."}, "notes": ["The onsets share the error of HSE06's gap. In our tests on 19 crystals other than halides to which it gave over 6 eV, HSE06 missed the measured gap, mostly an edge of absorption, by 0.65 eV on average, and was usually too narrow.", "The remaining notes are on the crystal's structure and ground state.", "The gap in r²SCAN is typically 20 to 30% too narrow, by our tests."], "structure": {"cell": {"a": 8.603, "b": 8.62, "c": 5.005}, "sites": [["Rb", "4a", 0.0033, 0.2036, 0], ["Be", "4a", 0.1782, 0.4111, 0.4923], ["P", "4a", 0.1851, 0.584, 0.9909], ["O", "4a", 0.0087, 0.5986, 0.9873], ["O", "4a", 0.2435, 0.2403, 0.414], ["O", "4a", 0.2396, 0.4612, 0.7871], ["O", "4a", 0.2418, 0.5359, 0.2706]], "relaxed_in": "r²SCAN", "starting_structure": "a calculated one from the Materials Project"}, "values": {"refractive_index_at_long_wavelengths": 1.57, "electronic_permittivity": 2.45, "refractive_index_at_589_nm": 1.57, "refractive_index_at_589_nm_by_polarisation": {"along a": 1.58, "along b": 1.57, "along c": 1.57}, "birefringence_at_long_wavelengths": 0.009, "birefringence_at_589_nm": 0.009, "abbe_number": 90, "onset_of_direct_absorption_at_1_per_μm_eV": 8.39, "onset_above_band_gap_eV": 1.32, "onset_of_direct_absorption_at_10_per_μm_eV": 9.08, "direct_absorption_at_589_nm_per_μm": 0, "efficiency_of_an_ideal_solar_cell_0.5_μm_thick_by_direct_absorption_percent": 0.0}, "ground_state": {"method": "r²SCAN", "program": "dft", "energy_above_hull_meV_per_atom": 0, "magnetic_order": "none"}, "notes_on_the_results": {"notes": ["Every transition is moved up by 1.11 eV, which makes the least direct gap 7.08 eV, as in HSE06. That is also its band gap.", "The transition across r²SCAN's least direct gap, at Γ, is forbidden or nearly so: its Kane energy 2|p|²/m is under 0.01 eV. The first transition at that point whose mean Kane energy is 1 eV or more lies 1.56 eV higher.", "Direct absorption that is under 1 per μm, but can still matter in a thick piece, begins at the least direct gap of 7.08 eV.", "Some polarisation reaches 1 per μm at 8.30 eV, and at 8.59 eV all of them do, a spread of 0.29 eV. By axis, it is first reached at 8.35 eV along a, 8.59 eV along b and 8.30 eV along c.", "Up to 14 eV, the mean ε₂, smoothed by 0.1 eV, has a peak of 3.1 at 11.9 eV."]}, "run_times": {"this_property": ["HSE06 single point (28 atoms, 16 k-points): 11 s on 16 vCPUs (AMD EPYC).", "r²SCAN single point with independent-particle optics (28 atoms, 54 k-points, 167 bands, k·p interpolation between the k-points): 2.4 min on 4 vCPUs (Intel Xeon).", "r²SCAN single point with independent-particle optics (28 atoms, 54 k-points, 1 k-point for the optics, 56 empty bands): 65 s on 4 vCPUs (Intel Xeon).", "Together these used 17 vCPU-minutes."]}}